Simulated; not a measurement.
{"formula": "Y4Co3C5", "space_group": "C2/m", "property": "magnetic ground state among collinear orders", "method": {"name": "r²SCAN", "program": "dft", "known_error": "On metals of V to Ni other than oxides and halides in our tests, it told rightly whether a magnet has a net moment or is an antiferromagnet in 82 of 96, made strong magnets' net moments 14% too large on average, and gave moments to 13 of 22 that have no magnetic order. Its competing phases and elements may have used any of our builds. Put on one zero, their energies agreed within 0.13 meV per atom in nine of ten, but about one magnetic run in fifty ended in another state."}, "notes": ["The moments are spins alone, and a site's is that within a sphere whose radius is about 0.4 of its atom's shortest bond.", "A label such as Y2 counts that element's sites, in the structure's order.", "The polarisation is averaged over about 0.1 eV.", "Moments that are too large can reverse the polarisation's sign, as they do in iron.", "r²SCAN puts the magnetic metals Cr, Fe and Co too low in energy beside many of their compounds, so one that has been made can seem unstable, most of all where that element is among its competing phases.", "In our tests r²SCAN made most magnetic metals' net moments too large, a few by over half. A weak moment can be several times too large, and even a large one may not be real."], "caution": "Some of these results are doubtful; see the notes after them.", "structure": {"cell": {"a": 11.165, "b": 3.713, "c": 9.37, "beta": 114.5}, "sites": [["Y", "4i", 0.1039, 0, 0.395], ["Y", "4i", 0.2552, 0, 0.8323], ["Co", "2a", 0, 0, 0], ["Co", "4i", 0.4566, 0, 0.166], ["C", "2b", 0, 0.5, 0], ["C", "4i", 0.3143, 0, 0.3857], ["C", "4i", 0.3983, 0, 0.3153]], "relaxed_in": "r²SCAN", "starting_structure": "a calculated one from the Alexandria database"}, "values": {"magnetic_order": "ferromagnetic", "kind_of_order_is_decided_in_this_method": false, "net_moment_μB_per_formula_unit": 0.96, "magnetisation_T": 0.063, "site_moments_μB": {"Y2": -0.03, "Co1": 1.15, "Co2": 0.09}, "spin_polarisation_at_fermi_level_percent": 36, "list_of_orders": [{"order": "parallel spins", "energy_meV_per_magnetic_atom": 0}, {"order": "spins opposed in none of the Co1–Co1 pairs at 3.71 Å, all at 5.88 Å and all at 8.89 Å", "energy_meV_per_magnetic_atom": 4.8}, {"order": "spins opposed in half of the Co1–Co1 pairs at 3.71 Å, 1/4 at 5.88 Å and 3/4 at 8.89 Å", "energy_meV_per_magnetic_atom": 9.5}, {"order": "spins opposed in half of the Co1–Co1 pairs at 3.71 Å, 3/4 at 5.88 Å and 1/4 at 8.89 Å", "energy_meV_per_magnetic_atom": 9.8}, {"order": "spins opposed in all of the Co1–Co1 pairs at 3.71 Å, half at 5.88 Å and half at 8.89 Å", "energy_meV_per_magnetic_atom": 13.1}]}, "ground_state": {"method": "r²SCAN", "program": "dft", "energy_above_hull_meV_per_atom": 57}, "notes_on_the_results": {"notes": ["By their coarse meshes of k-points, the list's energies can be several meV off.", "The magnetic order is undecided, since the lowest states are too close to rank with confidence. One of them has opposed spins and no net moment, and the values are for another.", "This is the lowest state found from eight collinear starts. The list's distances and energies, per magnetic atom, are from rougher runs with fewer k-points, on the structure relaxed from parallel spins. With the two compared states relaxed and with the full k-points, the best other state lies 2.7 meV per magnetic atom higher. The list leaves out further states, from +15.3 up. The atoms that count as magnetic here are 1/3 of the Co."]}}